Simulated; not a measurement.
{"formula": "Cd2P3Cl", "space_group": "C2/c", "property": "electronic permittivity and Born charges", "method": {"name": "HSE06 perturbation theory, with the ions held, on the structure from r²SCAN", "program": "dft", "known_error": "In our tests of HSE06 on 19 crystals without moments, the electronic permittivity was typically 2% from the measured one, and at worst 35% too low."}, "notes": ["The indices and the reflectance, at normal incidence, hold well below the gap and above the vibrations, and the polarisability is by Clausius and Mossotti's relation. A single permittivity is a mean over directions, and the single index and the reflectance follow from the mean electronic permittivity. The principal indices are listed lowest first, and the birefringence is their spread.", "Tensors have x along a and y in the plane of a and b, and a Born tensor is that of the atom at its site's listed position, with a row for each direction of the field. An element's sites are numbered in the structure's order.", "The structure's stability wasn't tested in HSE06.", "The remaining notes are on the crystal's structure and ground state.", "The gap in r²SCAN is typically 20 to 30% too narrow, by our tests."], "caution": "Some of these results are doubtful; see the notes after them.", "structure": {"cell": {"a": 8.027, "b": 9.055, "c": 7.6, "beta": 100.57}, "sites": [["Cd", "8f", 0.2433, 0.1513, 0.2867], ["P", "4e", 0, 0.8038, 0.25], ["P", "8f", 0.1159, 0.0463, 0.9653], ["Cl", "4e", 0, 0.3634, 0.25]], "relaxed_in": "r²SCAN", "starting_structure": "a measured one from the Crystallography Open Database"}, "values": {"electronic_permittivity": 7.11, "refractive_index": 2.67, "principal_refractive_indices": [2.579, 2.612, 2.805], "birefringence": 0.226, "reflectance_below_the_gap": 0.207, "electronic_polarisability_Å3_per_formula_unit": 21.7, "electronic_permittivity_tensor": [[6.68, 0, -0.18], [0, 6.82, 0], [-0.18, 0, 7.84]], "born_charges_e": [{"site": "Cd", "mean": 2.11, "tensor": [[2.17, 0.41, 0.08], [0.46, 2.08, 0.09], [0.05, 0.07, 2.09]]}, {"site": "P1", "mean": -0.58, "tensor": [[-0.89, 0, 0.26], [0, -0.61, 0], [0.49, 0, -0.24]]}, {"site": "P2", "mean": -0.92, "tensor": [[-0.64, 0.25, -0.11], [0.08, -0.75, -0.4], [-0.27, -0.26, -1.37]]}, {"site": "Cl", "mean": -1.81, "tensor": [[-2.17, 0, -0.19], [0, -2.05, 0], [-0.04, 0, -1.21]]}]}, "ground_state": {"method": "r²SCAN", "program": "dft", "energy_above_hull_meV_per_atom": 2, "magnetic_order": "none"}, "notes_on_the_results": {"notes": ["Where the gap without exact exchange is narrow or closed, as it is here, HSE06's electronic permittivity can be far off.", "The remaining notes are on the crystal's structure and ground state.", "The crystal's relaxation began in space group Cc with 12 atoms in the primitive cell, and ended within 0.03 Å of the higher symmetry of space group C2/c."]}, "run_times": {"this_property": ["HSE06 single point (12 atoms, 18 k-points): 20 s on 16 vCPUs (Intel Xeon).", "HSE06 DFPT permittivity and Born charges with their ground state (12 atoms, 18 k-points, further k-points of its own for the field's response): 4.9 min on 16 vCPUs (Intel Xeon).", "Together these used 84 vCPU-minutes."]}}